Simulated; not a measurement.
{"material": "ScPt on 4H-SiC(000-1)", "family": "contacts to silicon carbide", "design": {"semiconductor": "4H-SiC", "face": "(000-1)", "contact": "ScPt"}, "name": "ScPt on 4H-SiC(000-1)", "semiconductor": "4H-SiC", "semiconductor_face": "(000-1)", "contact": "ScPt", "contact_structure": "relaxed from COD 1523662", "contact_space_group": "Pm-3m", "spin": "none, so any magnetic order is left out", "terminating_element": null, "segregated_element": null, "method": "Periodic cells of alternating semiconductor and contact, each with two interfaces and its own orientation of the contact, which takes the strain. The learned potential PET-MAD chose each cell's endings and arrangement. Our DFT code then relaxed all but the semiconductor's middle in r²SCAN (PAW, 480 eV). A barrier joins r²SCAN's Fermi level to the bulk's HSE06 band edges through the electrostatic potential in that middle, with spin–orbit coupling in the valence edge. It is the named face's, and the interface energy is the mean of that face's and the opposite one's. The interface energy is against the bulk semiconductor and the strained contact, whose strain energy is the learned potential's, at the chemical potentials given, which are in the middle of any range that is left free, and against the pure element for any added atoms. That with no reservoir has each cell at the potentials that favour it least, of those that the two crystals allow. A relaxation has settled once its forces are under 0.12 eV/Å and the next step promises under 0.03 eV, or once they are under 0.35 eV/Å and two steps have gained under 0.03 eV.", "check_against_measurements": {"summary": "This method failed its comparison with measurements on such contacts. Against 8 published barriers of cleanly laid or reacted contacts on bare 6H-SiC, it was 0.39 eV off (root mean square), and 0.18 eV too high on average. Seven more, on oxygen-covered 3C-SiC, were 0.71 eV too low. Over all 15, the difference between two contacts was 0.51 eV off, which is worse than the 0.41 eV of predicting none, and had the right sign in only 12 of 23 pairs that differ by 0.2 eV or more. Most compounds, and interface energies, are unchecked. The calculated gaps are 0.11 to 0.14 eV under the measured ones in Hara's thesis (Kyoto University). So these values are this method's, and aren't known to be a real contact's.", "properties": {}}, "notes": ["on this polar face the barrier is rough, as the potential's slope in the semiconductor's middle is followed in a straight line to the face", "every interface is clean and at 0 K; the search lets the outer 3 to 4 Å of each crystal mix, which for a reactive metal can take up most or all of the contact, as that may be only 11 Å thick", "the search is short and can miss the lowest arrangement, and the barriers have no image lowering or band bending", "the k-mesh is shifted to leave out the zone's centre, so states at a band's very edge aren't sampled; a negative barrier means that the Fermi level lies in the band, and its size is rough", "VASP supplied the band edges' small steps from the k-mesh to the true extrema, and the spin–orbit shift", "the search could add or remove outer atoms, so the element that meets the contact needn't be the one that usually ends this face"], "electron_barrier_eV": 1.66, "hole_barrier_eV": 1.47, "hse06_band_gap_eV": 3.14, "interface_energy_J_per_m2": 1.52, "interface_energy_with_no_reservoir_J_per_m2": 2.16, "values_are": "means over the cells", "cells_without_a_result": 0, "barrier_standard_error_eV": 0.3, "barrier_standard_error_is": "from these cells' scatter", "chemical_potentials_against_the_elements_eV": {"Si": -0.36, "C": -0.36, "Sc": -1.32, "Pt": -1.32}, "cells": [{"contact_face": "(111)", "contact_strains_percent": [1.1, 1.1], "area_angstrom2": 57.4, "formula": "C56Pt21Sc19Si64", "electron_barrier_eV": 1.36, "hole_barrier_eV": 1.77, "interface_energy_J_per_m2": 1.39, "rough_electron_barrier_at_the_opposite_face_eV": 1.62, "k_mesh": [4, 4, 1], "largest_force_eV_per_angstrom": 0.083, "relaxation_settled": true, "thickest_mixed_layer_angstrom": 0.1, "contact_atoms": 40, "contact_atoms_over_3.6_angstrom_from_the_semiconductors": 23, "structure_from_the_learned_potential": {"lattice_angstrom": [[6.152, 5.327, 0.0], [-7.689, 2.664, 0.0], [-6.992, -1.396, 35.239]], "species": ["Sc", "Sc", "Sc", "Pt", "Pt", "Pt", "Sc", "Sc", "Sc", "Pt", "Pt", "Si", "Si", "Pt", "Si", "Si", "Si", "Si", "Si", "Si", "Si", "C", "C", "C", "C", "C", "C", "C", "Si", "Si", "Si", "Si", "Si", "Si", "Si", "C", "C", "C", "C", "C", "C", "C", "Si", "Si", "Si", "Si", "Si", "Si", "Si", "C", "C", "C", "C", "C", "C", "C", "Si", "Si", "Si", "Si", "Si", "Si", "Si", "C", "C", "C", "C", "C", "C", "C", "Si", "Si", "Si", "Si", "Si", "Si", "Si", "C", "C", "C", "C", "C", "C", "C", "Si", "Si", "Si", "Si", "Si", "Si", "Si", "C", "C", "C", "C", "C", "C", "C", "Si", "Si", "Si", "Si", "Si", "Si", "Si", "C", "C", "C", "C", "C", "C", "C", "Si", "Si", "Si", "Si", "Si", "Si", "Si", "C", "C", "C", "C", "C", "C", "C", "Si", "Si", "Si", "Si", "Si", "Si", "Sc", "Pt", "Pt", "Pt", "Sc", "Sc", "Sc", "Pt", "Pt", "Pt", "Sc", "Sc", "Sc", "Pt", "Pt", "Pt", "Sc", "Sc", "Sc", "Pt", "Pt", "Pt", "Sc", "Sc", "Sc", "Pt", "Pt", "Pt"], "cartesian_positions_angstrom": [[-1.817, 7.508, -15.718], [-3.245, 3.143, -15.43], [1.344, 4.069, -15.411], [-5.945, 3.932, -14.968], [3.572, 5.95, -14.833], [-1.089, 5.082, -14.775], [-0.488, 1.794, -13.424], [-4.463, 5.212, -13.185], [0.45, 6.956, -13.439], [5.423, 4.458, -12.709], [-3.229, 2.474, -12.546], [2.9, 5.332, -12.664], [-1.775, 4.457, -12.603], [0.745, 4.168, -12.524], [-1.568, 7.941, -10.526], [-4.534, 2.678, -10.456], [1.467, 2.748, -10.484], [-2.998, 5.342, -10.382], [3.084, 5.344, -10.353], [-1.614, 2.676, -10.365], [0.023, 5.274, -10.367], [-6.156, 3.564, -9.944], [3.071, 3.538, -9.819], [-1.52, 0.884, -9.774], [-1.493, 6.221, -9.734], [1.537, 6.235, -9.758], [-3.084, 3.588, -9.677], [-0.046, 3.53, -9.69], [-6.155, 3.559, -7.954], [3.07, 3.544, -7.895], [-1.531, 0.89, -7.878], [-1.526, 6.221, -7.856], [1.539, 6.228, -7.872], [-3.078, 3.565, -7.821], [-0.012, 3.547, -7.828], [4.608, 4.435, -7.267], [-4.636, 4.44, -7.263], [0.005, 7.126, -7.267], [0.01, 1.763, -7.26], [1.539, 4.444, -7.26], [-3.069, 1.777, -7.245], [-1.538, 4.45, -7.218], [0.007, 1.769, -5.358], [1.541, 4.442, -5.357], [-4.624, 4.443, -5.358], [4.612, 4.44, -5.361], [-3.073, 1.775, -5.351], [-1.536, 4.446, -5.337], [0.003, 7.116, -5.361], [-6.15, 3.554, -4.718], [3.076, 3.553, -4.725], [-3.08, 3.555, -4.724], [-1.535, 6.224, -4.723], [-1.535, 0.888, -4.725], [0.004, 3.549, -4.724], [1.536, 6.218, -4.726], [-6.152, 3.552, -2.832], [3.076, 3.552, -2.832], [-3.076, 3.552, -2.832], [-1.538, 6.215, -2.832], [-1.538, 0.888, -2.832], [0.0, 3.552, -2.832], [1.538, 6.215, -2.832], [-4.614, 2.664, -2.209], [-3.076, 5.327, -2.209], [-1.538, 2.664, -2.209], [0.0, 5.327, -2.209], [0.0, 0.0, -2.209], [1.538, 2.664, -2.209], [3.076, 5.327, -2.209], [-4.614, 2.664, -0.315], [-3.076, 5.327, -0.315], [-1.538, 2.664, -0.315], [0.0, 5.327, -0.315], [0.0, 0.0, -0.315], [1.538, 2.664, -0.315], [3.076, 5.327, -0.315], [-6.152, 3.552, 0.315], [3.076, 3.552, 0.315], [-3.076, 3.552, 0.315], [-1.538, 6.215, 0.315], [-1.538, 0.888, 0.315], [0.0, 3.552, 0.315], [1.538, 6.215, 0.315], [-6.152, 3.552, 2.203], [3.076, 3.552, 2.203], [-3.076, 3.552, 2.203], [-1.538, 6.215, 2.203], [-1.538, 0.888, 2.203], [0.0, 3.552, 2.203], [1.538, 6.215, 2.203], [0.0, 1.776, 2.826], [1.538, 4.44, 2.826], [-4.614, 4.44, 2.826], [4.614, 4.44, 2.826], [-3.076, 1.776, 2.826], [-1.538, 4.44, 2.826], [0.0, 7.103, 2.826], [0.004, 1.783, 4.729], [1.542, 4.431, 4.729], [-4.623, 4.438, 4.729], [4.608, 4.428, 4.719], [-3.076, 1.774, 4.698], [-1.527, 4.44, 4.718], [-0.007, 7.111, 4.719], [-6.162, 3.549, 5.391], [3.08, 3.542, 5.39], [-3.071, 3.548, 5.321], [-1.538, 6.214, 5.356], [-1.542, 0.882, 5.323], [0.003, 3.559, 5.39], [1.536, 6.219, 5.322], [-1.556, 0.877, 7.184], [-3.06, 3.538, 7.182], [1.539, 6.233, 7.183], [-1.538, 6.213, 7.239], [0.03, 3.556, 7.309], [3.065, 3.519, 7.309], [-6.173, 3.573, 7.31], [-1.541, 2.639, 7.828], [-4.593, 2.67, 7.828], [3.058, 5.337, 7.829], [-3.033, 5.277, 7.875], [0.02, 5.388, 7.878], [6.088, 5.311, 7.879], [1.536, 2.662, 7.952], [-1.707, 2.359, 9.685], [2.903, 5.625, 9.683], [-4.262, 2.665, 9.683], [0.183, 5.679, 9.755], [5.767, 5.308, 9.758], [-2.873, 4.999, 9.753], [1.529, 2.661, 10.195], [-6.11, 2.516, 11.098], [3.95, 4.091, 11.096], [-0.92, 4.051, 11.082], [1.401, 5.483, 12.165], [-3.612, 4.012, 12.17], [-0.824, 1.073, 12.19], [1.587, 2.594, 12.886], [-1.532, 6.218, 13.022], [-3.073, 1.732, 13.65], [3.632, 4.283, 14.021], [-0.927, 3.613, 13.941], [-5.739, 2.645, 14.04], [-0.583, 0.814, 15.002], [1.038, 5.333, 14.954], [-3.504, 4.353, 14.989], [-1.539, 6.166, 15.879], [1.546, 2.601, 15.836], [-3.08, 1.733, 16.202], [-0.938, 3.517, 16.693], [-5.782, 2.691, 16.934], [3.59, 4.266, 16.893], [-0.548, 0.808, 17.797], [1.018, 5.294, 17.699], [-3.632, 4.392, 17.768], [-1.562, 6.215, 18.817], [1.52, 2.612, 18.742], [-3.208, 1.662, 19.055]]}, "structure_relaxed_in_r2scan": {"lattice_angstrom": [[6.152, 5.327, 0.0], [-7.689, 2.664, 0.0], [-6.951, -1.422, 35.214]], "species": ["Sc", "Sc", "Sc", "Pt", "Pt", "Pt", "Sc", "Sc", "Sc", "Pt", "Pt", "Si", "Si", "Pt", "Si", "Si", "Si", "Si", "Si", "Si", "Si", "C", "C", "C", "C", "C", "C", "C", "Si", "Si", "Si", "Si", "Si", "Si", "Si", "C", "C", "C", "C", "C", "C", "C", "Si", "Si", "Si", "Si", "Si", "Si", "Si", "C", "C", "C", "C", "C", "C", "C", "Si", "Si", "Si", "Si", "Si", "Si", "Si", "C", "C", "C", "C", "C", "C", "C", "Si", "Si", "Si", "Si", "Si", "Si", "Si", "C", "C", "C", "C", "C", "C", "C", "Si", "Si", "Si", "Si", "Si", "Si", "Si", "C", "C", "C", "C", "C", "C", "C", "Si", "Si", "Si", "Si", "Si", "Si", "Si", "C", "C", "C", "C", "C", "C", "C", "Si", "Si", "Si", "Si", "Si", "Si", "Si", "C", "C", "C", "C", "C", "C", "C", "Si", "Si", "Si", "Si", "Si", "Si", "Sc", "Pt", "Pt", "Pt", "Sc", "Sc", "Sc", "Pt", "Pt", "Pt", "Sc", "Sc", "Sc", "Pt", "Pt", "Pt", "Sc", "Sc", "Sc", "Pt", "Pt", "Pt", "Sc", "Sc", "Sc", "Pt", "Pt", "Pt"], "cartesian_positions_angstrom": [[-1.856, 7.531, -15.671], [-3.327, 3.13, -15.404], [1.256, 4.082, -15.38], [-5.973, 4.012, -14.907], [3.52, 5.893, -14.82], [-1.233, 5.096, -14.717], [-0.606, 1.816, -13.402], [-4.451, 5.3, -13.135], [0.372, 6.918, -13.42], [5.421, 4.545, -12.734], [-3.384, 2.498, -12.637], [2.79, 5.392, -12.648], [-1.846, 4.398, -12.545], [0.686, 4.131, -12.548], [-1.561, 7.945, -10.529], [-4.546, 2.672, -10.476], [1.475, 2.73, -10.487], [-2.994, 5.321, -10.374], [3.094, 5.339, -10.353], [-1.568, 2.691, -10.35], [0.045, 5.28, -10.365], [-6.153, 3.558, -9.923], [3.088, 3.536, -9.819], [-1.513, 0.893, -9.782], [-1.485, 6.215, -9.746], [1.551, 6.228, -9.744], [-3.077, 3.571, -9.689], [-0.021, 3.538, -9.677], [-6.148, 3.552, -7.947], [3.083, 3.538, -7.897], [-1.522, 0.891, -7.881], [-1.513, 6.216, -7.865], [1.546, 6.223, -7.868], [-3.07, 3.556, -7.831], [0.003, 3.545, -7.824], [4.621, 4.434, -7.266], [-4.623, 4.437, -7.259], [0.013, 7.119, -7.255], [0.017, 1.761, -7.248], [1.554, 4.44, -7.249], [-3.062, 1.772, -7.239], [-1.53, 4.446, -7.218], [0.01, 1.766, -5.354], [1.548, 4.44, -5.354], [-4.62, 4.439, -5.358], [4.617, 4.437, -5.361], [-3.068, 1.773, -5.35], [-1.533, 4.444, -5.339], [0.007, 7.112, -5.358], [-6.147, 3.551, -4.715], [3.081, 3.55, -4.722], [-3.076, 3.553, -4.721], [-1.532, 6.221, -4.72], [-1.532, 0.884, -4.721], [0.007, 3.548, -4.721], [1.541, 6.216, -4.722], [-6.152, 3.552, -2.832], [3.076, 3.552, -2.832], [-3.076, 3.552, -2.832], [-1.538, 6.215, -2.832], [-1.538, 0.888, -2.832], [0.0, 3.552, -2.832], [1.538, 6.215, -2.832], [-4.614, 2.664, -2.209], [-3.076, 5.327, -2.209], [-1.538, 2.664, -2.209], [0.0, 5.327, -2.209], [0.0, 0.0, -2.209], [1.538, 2.664, -2.209], [3.076, 5.327, -2.209], [-4.614, 2.664, -0.315], [-3.076, 5.327, -0.315], [-1.538, 2.664, -0.315], [0.0, 5.327, -0.315], [0.0, 0.0, -0.315], [1.538, 2.664, -0.315], [3.076, 5.327, -0.315], [-6.152, 3.552, 0.315], [3.076, 3.552, 0.315], [-3.076, 3.552, 0.315], [-1.538, 6.215, 0.315], [-1.538, 0.888, 0.315], [0.0, 3.552, 0.315], [1.538, 6.215, 0.315], [-6.152, 3.552, 2.203], [3.076, 3.552, 2.203], [-3.076, 3.552, 2.203], [-1.538, 6.215, 2.203], [-1.538, 0.888, 2.203], [0.0, 3.552, 2.203], [1.538, 6.215, 2.203], [0.0, 1.776, 2.826], [1.538, 4.44, 2.826], [-4.614, 4.44, 2.826], [4.614, 4.44, 2.826], [-3.076, 1.776, 2.826], [-1.538, 4.44, 2.826], [0.0, 7.103, 2.826], [0.006, 1.783, 4.728], [1.543, 4.432, 4.728], [-4.621, 4.44, 4.728], [4.611, 4.43, 4.721], [-3.074, 1.776, 4.697], [-1.526, 4.441, 4.721], [-0.005, 7.111, 4.721], [-6.158, 3.55, 5.384], [3.082, 3.546, 5.384], [-3.07, 3.55, 5.32], [-1.536, 6.215, 5.361], [-1.54, 0.885, 5.319], [0.004, 3.56, 5.384], [1.54, 6.22, 5.319], [-1.552, 0.88, 7.179], [-3.06, 3.54, 7.182], [1.544, 6.23, 7.18], [-1.536, 6.214, 7.251], [0.035, 3.551, 7.307], [3.061, 3.522, 7.305], [-6.166, 3.58, 7.306], [-1.542, 2.641, 7.822], [-4.59, 2.666, 7.823], [3.065, 5.34, 7.825], [-3.042, 5.28, 7.875], [0.028, 5.381, 7.878], [6.096, 5.321, 7.874], [1.54, 2.663, 7.949], [-1.657, 2.378, 9.682], [2.92, 5.591, 9.686], [-4.308, 2.659, 9.68], [0.228, 5.594, 9.747], [5.827, 5.394, 9.745], [-2.97, 5.021, 9.746], [1.539, 2.663, 10.242], [-6.108, 2.425, 11.119], [4.033, 4.148, 11.126], [-1.01, 4.096, 11.091], [1.406, 5.447, 12.178], [-3.653, 4.008, 12.16], [-0.792, 1.108, 12.19], [1.628, 2.62, 12.974], [-1.54, 6.201, 13.034], [-3.061, 1.724, 13.602], [3.642, 4.304, 14.054], [-0.958, 3.624, 13.973], [-5.748, 2.62, 14.05], [-0.561, 0.852, 15.015], [1.044, 5.297, 14.946], [-3.587, 4.35, 14.958], [-1.559, 6.177, 15.861], [1.524, 2.596, 15.872], [-3.111, 1.721, 16.157], [-0.981, 3.536, 16.737], [-5.753, 2.644, 16.978], [3.529, 4.332, 16.952], [-0.554, 0.786, 17.807], [0.966, 5.284, 17.728], [-3.643, 4.401, 17.74], [-1.614, 6.144, 18.719], [1.479, 2.587, 18.715], [-3.188, 1.677, 18.941]]}}, {"contact_face": "(111)", "contact_strains_percent": [-0.7, -0.7], "area_angstrom2": 73.7, "formula": "C72Pt29Sc27Si78", "electron_barrier_eV": 1.97, "hole_barrier_eV": 1.17, "interface_energy_J_per_m2": 1.65, "rough_electron_barrier_at_the_opposite_face_eV": 1.3, "k_mesh": [4, 4, 1], "largest_force_eV_per_angstrom": 0.071, "relaxation_settled": true, "thickest_mixed_layer_angstrom": 0.4, "contact_atoms": 56, "contact_atoms_over_3.6_angstrom_from_the_semiconductors": 37, "structure_from_the_learned_potential": {"lattice_angstrom": [[9.227, 0.0, 0.0], [4.614, 7.991, 0.0], [-0.787, 1.478, 35.441]], "species": ["Sc", "Sc", "Sc", "Sc", "Pt", "Pt", "Pt", "Pt", "Sc", "Sc", "Sc", "Sc", "Pt", "Pt", "Pt", "Pt", "Si", "Pt", "Si", "Si", "Si", "Si", "Si", "Si", "Si", "Si", "Si", "C", "C", "C", "C", "C", "C", "C", "C", "C", "Si", "Si", "Si", "Si", "Si", "Si", "Si", "Si", "Si", "C", "C", "C", "C", "C", "C", "C", "C", "C", "Si", "Si", "Si", "Si", "Si", "Si", "Si", "Si", "Si", "C", "C", "C", "C", "C", "C", "C", "C", "C", "Si", "Si", "Si", "Si", "Si", "Si", "Si", "Si", "Si", "C", "C", "C", "C", "C", "C", "C", "C", "C", "Si", "Si", "Si", "Si", "Si", "Si", "Si", "Si", "Si", "C", "C", "C", "C", "C", "C", "C", "C", "C", "Si", "Si", "Si", "Si", "Si", "Si", "Si", "Si", "Si", "C", "C", "C", "C", "C", "C", "C", "C", "C", "Si", "Si", "Si", "Si", "Si", "Si", "Si", "Si", "Si", "C", "C", "C", "C", "C", "C", "C", "C", "C", "Si", "Si", "Si", "Si", "Si", "Si", "Si", "Si", "Si", "C", "C", "C", "C", "C", "C", "C", "C", "C", "Si", "Si", "Si", "Si", "Si", "Sc", "Sc", "Sc", "Pt", "Pt", "Pt", "Pt", "Sc", "Sc", "Sc", "Sc", "Pt", "Pt", "Pt", "Pt", "Sc", "Sc", "Sc", "Sc", "Pt", "Pt", "Pt", "Pt", "Sc", "Sc", "Sc", "Sc", "Pt", "Pt", "Pt", "Pt", "Sc", "Sc", "Sc", "Sc", "Pt", "Pt", "Pt", "Pt"], "cartesian_positions_angstrom": [[9.222, 0.514, -15.577], [6.937, 4.553, -15.543], [11.517, 4.549, -15.636], [4.63, 0.567, -15.406], [4.588, 3.257, -14.886], [9.235, 3.134, -14.929], [7.04, 7.24, -14.469], [11.484, 7.209, -14.673], [9.287, 5.835, -13.499], [4.64, 6.079, -13.492], [2.3, 1.891, -13.447], [6.969, 1.843, -13.444], [9.261, 0.695, -12.853], [6.712, 4.586, -12.741], [11.838, 4.594, -12.778], [4.624, 0.271, -12.554], [4.661, 3.343, -12.505], [9.259, 3.466, -12.167], [9.23, 0.02, -10.555], [6.056, 0.026, -10.496], [3.177, 0.025, -10.492], [12.263, 5.279, -10.495], [6.19, 5.284, -10.481], [9.23, 5.227, -10.374], [7.746, 2.719, -10.325], [1.487, 2.714, -10.318], [4.616, 2.692, -10.265], [4.612, 6.202, -9.938], [1.563, 0.881, -9.867], [7.668, 0.885, -9.872], [10.749, 6.218, -9.844], [7.709, 6.218, -9.841], [6.182, 3.566, -9.698], [3.049, 3.564, -9.702], [4.616, 0.921, -9.674], [9.229, 3.55, -9.546], [4.612, 6.213, -7.968], [1.546, 0.883, -7.921], [7.682, 0.885, -7.924], [10.76, 6.218, -7.914], [7.694, 6.218, -7.91], [4.614, 0.894, -7.822], [6.165, 3.563, -7.828], [3.064, 3.563, -7.831], [9.228, 3.553, -7.732], [12.306, 7.1, -7.312], [6.146, 7.098, -7.31], [9.227, 1.744, -7.254], [9.227, 7.098, -7.263], [4.613, 4.456, -7.263], [6.165, 1.777, -7.24], [3.062, 1.777, -7.24], [7.684, 4.464, -7.212], [10.771, 4.464, -7.213], [6.159, 1.776, -5.347], [7.684, 4.453, -5.331], [9.228, 7.1, -5.358], [9.227, 1.758, -5.354], [10.772, 4.453, -5.332], [12.306, 7.103, -5.383], [3.069, 1.776, -5.347], [4.614, 4.452, -5.359], [6.148, 7.103, -5.382], [7.69, 0.88, -4.725], [9.228, 3.547, -4.724], [10.77, 6.226, -4.723], [1.537, 0.881, -4.725], [3.08, 3.555, -4.72], [4.614, 6.222, -4.735], [4.614, 0.888, -4.727], [6.147, 3.555, -4.72], [7.685, 6.226, -4.723], [7.69, 0.888, -2.832], [9.227, 3.552, -2.832], [10.765, 6.215, -2.832], [1.538, 0.888, -2.832], [3.076, 3.552, -2.832], [4.614, 6.215, -2.832], [4.614, 0.888, -2.832], [6.152, 3.552, -2.832], [7.69, 6.215, -2.832], [0.0, 0.0, -2.209], [1.538, 2.664, -2.209], [3.076, 5.327, -2.209], [3.076, 0.0, -2.209], [4.614, 2.664, -2.209], [6.152, 5.327, -2.209], [6.152, 0.0, -2.209], [7.69, 2.664, -2.209], [9.227, 5.327, -2.209], [0.0, 0.0, -0.315], [1.538, 2.664, -0.315], [3.076, 5.327, -0.315], [3.076, 0.0, -0.315], [4.614, 2.664, -0.315], [6.152, 5.327, -0.315], [6.152, 0.0, -0.315], [7.69, 2.664, -0.315], [9.227, 5.327, -0.315], [7.69, 0.888, 0.315], [9.227, 3.552, 0.315], [10.765, 6.215, 0.315], [1.538, 0.888, 0.315], [3.076, 3.552, 0.315], [4.614, 6.215, 0.315], [4.614, 0.888, 0.315], [6.152, 3.552, 0.315], [7.69, 6.215, 0.315], [7.69, 0.888, 2.203], [9.227, 3.552, 2.203], [10.765, 6.215, 2.203], [1.538, 0.888, 2.203], [3.076, 3.552, 2.203], [4.614, 6.215, 2.203], [4.614, 0.888, 2.203], [6.152, 3.552, 2.203], [7.69, 6.215, 2.203], [6.152, 1.776, 2.826], [7.69, 4.44, 2.826], [9.227, 7.103, 2.826], [9.227, 1.776, 2.826], [10.765, 4.44, 2.826], [12.303, 7.103, 2.826], [3.076, 1.776, 2.826], [4.614, 4.44, 2.826], [6.152, 7.103, 2.826], [6.151, 1.76, 4.736], [7.69, 4.442, 4.718], [9.224, 7.114, 4.733], [9.233, 1.761, 4.734], [10.765, 4.448, 4.712], [12.307, 7.114, 4.733], [3.07, 1.761, 4.734], [4.612, 4.442, 4.718], [6.152, 7.104, 4.732], [7.695, 0.893, 5.379], [9.228, 3.551, 5.319], [10.765, 6.223, 5.332], [1.537, 0.872, 5.377], [3.074, 3.551, 5.32], [4.618, 6.212, 5.366], [4.607, 0.892, 5.38], [6.151, 3.547, 5.335], [7.684, 6.212, 5.366], [6.15, 3.541, 7.208], [9.265, 3.527, 7.195], [3.036, 3.527, 7.197], [10.764, 6.293, 7.229], [4.622, 6.234, 7.273], [7.68, 6.235, 7.274], [7.682, 0.862, 7.327], [4.62, 0.862, 7.328], [1.538, 0.849, 7.325], [12.286, 5.335, 7.791], [9.243, 5.334, 7.79], [1.536, 2.642, 7.825], [6.152, 0.013, 7.881], [4.596, 2.689, 7.85], [7.705, 2.69, 7.848], [6.151, 5.293, 7.879], [4.607, 7.974, 7.944], [7.695, 7.975, 7.948], [9.546, 4.974, 9.59], [11.983, 4.977, 9.592], [4.473, 3.106, 9.694], [7.832, 3.106, 9.691], [6.154, 4.867, 9.743], [1.541, 2.553, 10.053], [13.226, 7.558, 10.082], [8.306, 7.56, 10.089], [10.766, 6.211, 11.288], [3.757, 1.872, 11.566], [8.554, 1.87, 11.554], [6.155, 6.334, 11.542], [8.327, 4.662, 12.06], [3.986, 4.659, 12.054], [6.155, 0.805, 12.082], [1.542, 0.718, 12.694], [10.768, 3.412, 13.12], [13.024, 7.329, 13.1], [8.514, 7.333, 13.115], [6.154, 3.347, 13.451], [8.456, 2.045, 14.292], [10.767, 6.021, 14.006], [3.859, 2.033, 14.32], [6.158, 6.022, 14.278], [1.56, 0.71, 15.493], [3.793, 4.725, 14.85], [6.162, 0.634, 14.919], [8.517, 4.735, 14.878], [6.134, 3.341, 16.14], [8.491, 7.35, 16.049], [10.771, 3.392, 16.036], [13.047, 7.333, 16.016], [8.425, 1.962, 17.106], [10.748, 6.033, 16.913], [3.823, 2.004, 17.254], [6.17, 6.037, 17.12], [3.821, 4.692, 17.85], [1.526, 0.702, 18.175], [8.465, 4.657, 17.871], [6.126, 0.678, 17.982], [6.092, 3.354, 19.05], [8.438, 7.342, 19.044], [10.783, 3.337, 19.086], [13.043, 7.347, 19.027]]}, "structure_relaxed_in_r2scan": {"lattice_angstrom": [[9.227, 0.0, 0.0], [4.614, 7.991, 0.0], [-0.656, 1.715, 35.454]], "species": ["Sc", "Sc", "Sc", "Sc", "Pt", "Pt", "Pt", "Pt", "Sc", "Sc", "Sc", "Sc", "Pt", "Pt", "Pt", "Pt", "Si", "Pt", "Si", "Si", "Si", "Si", "Si", "Si", "Si", "Si", "Si", "C", "C", "C", "C", "C", "C", "C", "C", "C", "Si", "Si", "Si", "Si", "Si", "Si", "Si", "Si", "Si", "C", "C", "C", "C", "C", "C", "C", "C", "C", "Si", "Si", "Si", "Si", "Si", "Si", "Si", "Si", "Si", "C", "C", "C", "C", "C", "C", "C", "C", "C", "Si", "Si", "Si", "Si", "Si", "Si", "Si", "Si", "Si", "C", "C", "C", "C", "C", "C", "C", "C", "C", "Si", "Si", "Si", "Si", "Si", "Si", "Si", "Si", "Si", "C", "C", "C", "C", "C", "C", "C", "C", "C", "Si", "Si", "Si", "Si", "Si", "Si", "Si", "Si", "Si", "C", "C", "C", "C", "C", "C", "C", "C", "C", "Si", "Si", "Si", "Si", "Si", "Si", "Si", "Si", "Si", "C", "C", "C", "C", "C", "C", "C", "C", "C", "Si", "Si", "Si", "Si", "Si", "Si", "Si", "Si", "Si", "C", "C", "C", "C", "C", "C", "C", "C", "C", "Si", "Si", "Si", "Si", "Si", "Sc", "Sc", "Sc", "Pt", "Pt", "Pt", "Pt", "Sc", "Sc", "Sc", "Sc", "Pt", "Pt", "Pt", "Pt", "Sc", "Sc", "Sc", "Sc", "Pt", "Pt", "Pt", "Pt", "Sc", "Sc", "Sc", "Sc", "Pt", "Pt", "Pt", "Pt", "Sc", "Sc", "Sc", "Sc", "Pt", "Pt", "Pt", "Pt"], "cartesian_positions_angstrom": [[9.132, 0.36, -15.601], [6.766, 4.376, -15.435], [11.424, 4.36, -15.522], [4.534, 0.32, -15.491], [4.459, 2.92, -14.788], [9.029, 2.943, -14.748], [6.935, 7.094, -14.518], [11.448, 7.05, -14.618], [9.222, 5.713, -13.527], [4.65, 6.045, -13.36], [2.243, 1.705, -13.423], [6.82, 1.616, -13.43], [9.152, 0.698, -12.845], [6.759, 4.433, -12.634], [11.884, 4.463, -12.734], [4.567, 0.119, -12.566], [4.679, 3.302, -12.494], [9.324, 3.47, -12.074], [9.219, 0.018, -10.544], [6.025, 0.011, -10.49], [3.178, 0.017, -10.475], [12.256, 5.28, -10.479], [6.184, 5.286, -10.443], [9.225, 5.285, -10.391], [7.668, 2.686, -10.356], [1.553, 2.665, -10.321], [4.61, 2.677, -10.249], [4.606, 6.204, -9.906], [1.565, 0.856, -9.845], [7.644, 0.869, -9.867], [10.748, 6.217, -9.823], [7.7, 6.22, -9.819], [6.159, 3.559, -9.674], [3.057, 3.556, -9.683], [4.606, 0.92, -9.652], [9.218, 3.528, -9.669], [4.61, 6.208, -7.949], [1.553, 0.874, -7.91], [7.67, 0.88, -7.924], [10.759, 6.216, -7.907], [7.695, 6.218, -7.899], [4.612, 0.896, -7.81], [6.16, 3.553, -7.816], [3.065, 3.555, -7.822], [9.226, 3.544, -7.804], [12.304, 7.098, -7.297], [6.145, 7.092, -7.29], [9.225, 1.748, -7.275], [9.228, 7.098, -7.25], [4.613, 4.451, -7.245], [6.163, 1.772, -7.222], [3.062, 1.774, -7.223], [7.695, 4.452, -7.228], [10.758, 4.451, -7.229], [6.159, 1.772, -5.338], [7.69, 4.447, -5.34], [9.229, 7.1, -5.353], [9.227, 1.763, -5.361], [10.766, 4.447, -5.341], [12.304, 7.102, -5.376], [3.066, 1.773, -5.339], [4.614, 4.45, -5.349], [6.149, 7.1, -5.372], [7.694, 0.88, -4.725], [9.228, 3.546, -4.726], [10.768, 6.22, -4.724], [1.533, 0.879, -4.725], [3.077, 3.554, -4.721], [4.612, 6.222, -4.729], [4.611, 0.886, -4.722], [6.15, 3.553, -4.721], [7.688, 6.22, -4.724], [7.69, 0.888, -2.832], [9.227, 3.552, -2.832], [10.765, 6.215, -2.832], [1.538, 0.888, -2.832], [3.076, 3.552, -2.832], [4.614, 6.215, -2.832], [4.614, 0.888, -2.832], [6.152, 3.552, -2.832], [7.69, 6.215, -2.832], [0.0, 0.0, -2.209], [1.538, 2.664, -2.209], [3.076, 5.327, -2.209], [3.076, 0.0, -2.209], [4.614, 2.664, -2.209], [6.152, 5.327, -2.209], [6.152, 0.0, -2.209], [7.69, 2.664, -2.209], [9.227, 5.327, -2.209], [0.0, 0.0, -0.315], [1.538, 2.664, -0.315], [3.076, 5.327, -0.315], [3.076, 0.0, -0.315], [4.614, 2.664, -0.315], [6.152, 5.327, -0.315], [6.152, 0.0, -0.315], [7.69, 2.664, -0.315], [9.227, 5.327, -0.315], [7.69, 0.888, 0.315], [9.227, 3.552, 0.315], [10.765, 6.215, 0.315], [1.538, 0.888, 0.315], [3.076, 3.552, 0.315], [4.614, 6.215, 0.315], [4.614, 0.888, 0.315], [6.152, 3.552, 0.315], [7.69, 6.215, 0.315], [7.69, 0.888, 2.203], [9.227, 3.552, 2.203], [10.765, 6.215, 2.203], [1.538, 0.888, 2.203], [3.076, 3.552, 2.203], [4.614, 6.215, 2.203], [4.614, 0.888, 2.203], [6.152, 3.552, 2.203], [7.69, 6.215, 2.203], [6.152, 1.776, 2.826], [7.69, 4.44, 2.826], [9.227, 7.103, 2.826], [9.227, 1.776, 2.826], [10.765, 4.44, 2.826], [12.303, 7.103, 2.826], [3.076, 1.776, 2.826], [4.614, 4.44, 2.826], [6.152, 7.103, 2.826], [6.138, 1.767, 4.724], [7.686, 4.444, 4.718], [9.218, 7.111, 4.738], [9.242, 1.768, 4.72], [10.763, 4.448, 4.71], [12.306, 7.108, 4.726], [3.072, 1.761, 4.736], [4.61, 4.441, 4.717], [6.147, 7.1, 4.734], [7.69, 0.9, 5.339], [9.226, 3.554, 5.312], [10.765, 6.226, 5.34], [1.539, 0.869, 5.371], [3.072, 3.554, 5.32], [4.61, 6.207, 5.375], [4.612, 0.888, 5.394], [6.147, 3.547, 5.332], [7.68, 6.21, 5.38], [6.137, 3.553, 7.202], [9.26, 3.539, 7.177], [3.033, 3.528, 7.19], [10.761, 6.278, 7.229], [4.615, 6.234, 7.291], [7.673, 6.233, 7.298], [7.688, 0.906, 7.224], [4.619, 0.867, 7.34], [1.535, 0.844, 7.304], [12.269, 5.332, 7.839], [9.246, 5.332, 7.819], [1.527, 2.642, 7.795], [6.189, 0.018, 7.939], [4.588, 2.69, 7.859], [7.699, 2.7, 7.819], [6.136, 5.291, 7.904], [4.583, 7.997, 7.909], [7.693, 7.978, 7.963], [9.537, 4.874, 9.614], [11.94, 4.834, 9.626], [4.43, 3.052, 9.71], [7.804, 3.054, 9.679], [6.12, 4.827, 9.763], [1.481, 2.336, 9.964], [12.44, 7.658, 9.66], [8.392, 7.518, 10.1], [10.726, 6.119, 11.349], [3.76, 1.782, 11.565], [8.431, 1.68, 11.473], [6.317, 6.266, 11.572], [8.299, 4.578, 12.072], [4.021, 4.669, 12.041], [6.086, 0.736, 12.295], [1.482, 0.677, 12.685], [10.745, 3.362, 13.159], [12.983, 7.266, 13.116], [8.46, 7.304, 13.207], [6.087, 3.307, 13.467], [8.423, 2.009, 14.25], [10.728, 5.994, 14.107], [3.778, 2.029, 14.332], [6.143, 6.007, 14.3], [1.505, 0.682, 15.494], [3.787, 4.744, 14.869], [6.094, 0.644, 15.131], [8.481, 4.679, 14.944], [6.096, 3.378, 16.145], [8.432, 7.304, 16.109], [10.738, 3.401, 16.078], [13.013, 7.308, 16.059], [8.358, 2.019, 17.011], [10.706, 6.034, 17.116], [3.813, 1.938, 17.169], [6.078, 6.078, 17.228], [3.809, 4.673, 17.894], [1.506, 0.738, 18.169], [8.423, 4.686, 17.969], [6.143, 0.705, 18.047], [6.107, 3.447, 19.06], [8.452, 7.31, 19.032], [10.796, 3.432, 19.078], [13.062, 7.382, 19.067]]}}], "notes_on_the_results": {"notes": ["the search could add or remove atoms at the chemical potentials given, as if from a reservoir, and the interface energy includes what that gained; had the two crystals been their only source, with pure elements left over, the same cells would give 2.16 J/m², or less if those elements reacted in turn"]}, "run_times": ["structure search with the learned potential PET-MAD, 2 runs (160 to 206 atoms): 849 to 1,179 s each on 16 vCPUs (AMD EPYC).", "r²SCAN relaxation in our DFT code, 2 runs (160 to 206 atoms): 128 to 635 s each on 16 vCPUs (AMD EPYC, Intel Xeon).", "r²SCAN single point in our DFT code (160 atoms): 507 s on 16 vCPUs (Intel Xeon).", "r²SCAN single point in our DFT code (206 atoms): 354 s on 16 vCPUs (AMD EPYC)."]}